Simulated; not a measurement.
{"series": "Ag (in place of Cu) paired with another guest in Cu", "what_changes": "the other guest", "about": "These values are gathered from the members' own records, and the series may have further members that aren't given here. A pair of members is compared in the methods that have both. The methods disagree on it if two put it in opposite orders, each by more than any stated margin, and it's otherwise too close to tell if one is within that margin. Signs are counted likewise. A percentage is null where the mean size is within the margin. Agreement between methods doesn't show that they're right.", "quantities": [{"quantity": "the greatest binding energy among the forms calculated, positive where the two attract, in eV", "methods_and_checks": ["Plane-wave PAW DFT in VASP 6.6.1, at 0 K and with no zero-point energy, in one periodic supercell of the ideal crystal. The learned potential PET-MAD proposed starts, and r²SCAN relaxed them. PBEsol and RPBE are single points on those structures, scaled to each one's own volume, and might themselves prefer others. All three share r²SCAN's corrections for a denser k-mesh and for elastic images. Against five measured pairs of substitutional metals in Cu and Ag, r²SCAN's mean error is 0.03 eV (29%), and it missed our mark on their differences, so close members may be out of order. It binds six measured pairs with interstitial guests in Nb and Ta 8 to 80% too weakly, which met our mark for two interstitials, and missed it for an interstitial with a substitutional guest. Compounds haven't been checked. In three tests in Al and Cu, a larger cell moved r²SCAN's values by 0.001 to 0.08 eV (2 to 60%)."], "members": [{"member": "B (between the sites)", "note": "r²SCAN's are 2.93 Å apart. Its own record lists doubts.", "r²SCAN": 0.106, "PBEsol": 0.1, "RPBE": 0.08}, {"member": "C (between the sites)", "note": "r²SCAN's are 3.06 Å apart.", "r²SCAN": 0.09, "PBEsol": 0.081, "RPBE": 0.07}, {"member": "Cl (in place of Cu)", "note": "r²SCAN's are 2.82 Å apart.", "r²SCAN": 0.117, "PBEsol": 0.082, "RPBE": 0.093}, {"member": "F (in place of Cu)", "note": "r²SCAN's are 2.82 Å apart.", "r²SCAN": 0.191, "PBEsol": 0.159, "RPBE": 0.146}, {"member": "H (between the sites)", "note": "r²SCAN's are 3.12 Å apart.", "r²SCAN": 0.015, "PBEsol": 0.014, "RPBE": 0.012}, {"member": "N (between the sites)", "note": "r²SCAN's are 3.06 Å apart.", "r²SCAN": 0.099, "PBEsol": 0.087, "RPBE": 0.076}, {"member": "O (between the sites)", "note": "r²SCAN's are 3.01 Å apart.", "r²SCAN": 0.132, "PBEsol": 0.119, "RPBE": 0.105}, {"member": "P (in place of Cu)", "note": "r²SCAN's are 3.61 Å apart.", "r²SCAN": 0.007, "PBEsol": 0.003, "RPBE": 0.003}, {"member": "S (in place of Cu)", "note": "r²SCAN's are 2.79 Å apart.", "r²SCAN": 0.045, "PBEsol": 0.019, "RPBE": 0.05}], "agreement": {"margin": 0.02, "all methods": {"on_each_member's_sign": {"agree": 6, "disagree": 0, "too_close_to_tell": 3}, "on_each_pair's_order": {"agree": 24, "disagree": 0, "too_close_to_tell": 12}}, "PBEsol against r²SCAN": {"on_each_member's_sign": {"agree": 6, "disagree": 0, "too_close_to_tell": 3}, "on_each_pair's_order": {"agree": 25, "disagree": 0, "too_close_to_tell": 11}, "mean_difference": -0.0153, "mean_absolute_difference_as_percent_of_the_mean_size": 17.2, "mean_absolute_difference_in_changes_between_members_as_percent_of_their_mean_size": 21.2}, "RPBE against r²SCAN": {"on_each_member's_sign": {"agree": 7, "disagree": 0, "too_close_to_tell": 2}, "on_each_pair's_order": {"agree": 28, "disagree": 0, "too_close_to_tell": 8}, "mean_difference": -0.0186, "mean_absolute_difference_as_percent_of_the_mean_size": 22.1, "mean_absolute_difference_in_changes_between_members_as_percent_of_their_mean_size": 25.7}}}, {"quantity": "the binding energy of the closest form calculated (r²SCAN's lowest of any within 0.15 Å of the least distance), positive where the two attract, in eV", "methods_and_checks": ["Plane-wave PAW DFT in VASP 6.6.1, at 0 K and with no zero-point energy, in one periodic supercell of the ideal crystal. The learned potential PET-MAD proposed starts, and r²SCAN relaxed them. PBEsol and RPBE are single points on those structures, scaled to each one's own volume, and might themselves prefer others. All three share r²SCAN's corrections for a denser k-mesh and for elastic images. Against five measured pairs of substitutional metals in Cu and Ag, r²SCAN's mean error is 0.03 eV (29%), and it missed our mark on their differences, so close members may be out of order. It binds six measured pairs with interstitial guests in Nb and Ta 8 to 80% too weakly, which met our mark for two interstitials, and missed it for an interstitial with a substitutional guest. Compounds haven't been checked. In three tests in Al and Cu, a larger cell moved r²SCAN's values by 0.001 to 0.08 eV (2 to 60%)."], "members": [{"member": "B (between the sites)", "note": "r²SCAN's are 2.14 Å apart. Its own record lists doubts.", "r²SCAN": -0.326, "PBEsol": -0.301, "RPBE": -0.283}, {"member": "C (between the sites)", "note": "r²SCAN's are 2.16 Å apart.", "r²SCAN": -0.456, "PBEsol": -0.446, "RPBE": -0.398}, {"member": "Cl (in place of Cu)", "note": "r²SCAN's are 2.82 Å apart.", "r²SCAN": 0.117, "PBEsol": 0.082, "RPBE": 0.093}, {"member": "F (in place of Cu)", "note": "r²SCAN's are 2.82 Å apart.", "r²SCAN": 0.191, "PBEsol": 0.15, "RPBE": 0.142}, {"member": "H (between the sites)", "note": "r²SCAN's are 2.05 Å apart.", "r²SCAN": -0.106, "PBEsol": -0.105, "RPBE": -0.087}, {"member": "N (between the sites)", "note": "r²SCAN's are 2.20 Å apart.", "r²SCAN": -0.428, "PBEsol": -0.435, "RPBE": -0.361}, {"member": "O (between the sites)", "note": "r²SCAN's are 2.26 Å apart.", "r²SCAN": -0.254, "PBEsol": -0.272, "RPBE": -0.203}, {"member": "P (in place of Cu)", "note": "r²SCAN's are 2.68 Å apart.", "r²SCAN": -0.074, "PBEsol": -0.077, "RPBE": -0.053}, {"member": "S (in place of Cu)", "note": "r²SCAN's are 2.79 Å apart.", "r²SCAN": 0.045, "PBEsol": 0.019, "RPBE": 0.05}], "agreement": {"margin": 0.02, "all methods": {"on_each_member's_sign": {"agree": 8, "disagree": 0, "too_close_to_tell": 1}, "on_each_pair's_order": {"agree": 35, "disagree": 0, "too_close_to_tell": 1}}, "PBEsol against r²SCAN": {"on_each_member's_sign": {"agree": 8, "disagree": 0, "too_close_to_tell": 1}, "on_each_pair's_order": {"agree": 35, "disagree": 0, "too_close_to_tell": 1}, "mean_difference": -0.0104, "mean_absolute_difference_as_percent_of_the_mean_size": 8.3, "mean_absolute_difference_in_changes_between_members_as_percent_of_their_mean_size": 9.1}, "RPBE against r²SCAN": {"on_each_member's_sign": {"agree": 9, "disagree": 0}, "on_each_pair's_order": {"agree": 36, "disagree": 0}, "mean_difference": 0.0212, "mean_absolute_difference_as_percent_of_the_mean_size": 16.9, "mean_absolute_difference_in_changes_between_members_as_percent_of_their_mean_size": 16.1}}}]}